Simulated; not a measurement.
{"formula": "Mg2P2O7", "space_group": "C2/m", "property": "lattice thermal conductivity", "of": {"temperature_K": 300}, "method": {"name": "harmonic phonons by finite displacements in r²SCAN", "program": "Our DFT code for the forces and phonopy 4.13 for the interpolation, with our own scripts for the force constants and sums", "known_error": "In our tests of r²SCAN, 11 of 136 crystals with a measured structure had an imaginary mode, and in 7 crystals whose lowest mode was at 20i to 73i cm⁻¹, VASP's lay within 9 cm⁻¹ of it."}, "notes": ["Wavevectors q are in the reciprocal axes of the conventional cell. After ≡ comes the shortest equivalent one.", "The remaining notes are on the crystal's structure and ground state.", "The gap in r²SCAN is typically 20 to 30% too narrow, by our tests."], "values": {"conductivity_W_per_m_K": null}, "structure": {"cell": {"a": 6.462, "b": 8.288, "c": 4.507, "beta": 103.66}, "sites": [["Mg", "4g", 0, 0.3121, 0], ["P", "4i", 0.2198, 0, 0.4065], ["O", "2c", 0, 0, 0.5], ["O", "4i", 0.3811, 0, 0.7131], ["O", "8j", 0.2264, 0.1524, 0.2203]], "relaxed_in": "r²SCAN", "starting_structure": "a calculated one from the Materials Project"}, "ground_state": {"method": "r²SCAN", "program": "our DFT code", "energy_above_hull_meV_per_atom": 0, "magnetic_order": "none"}, "notes_on_the_results": {"notes": ["No conductivity was calculated, since the Boltzmann equation needs every phonon to be real.", "There are imaginary modes at 1 of the 9 wavevectors that were calculated. The lowest calculated mode is 28i cm⁻¹ at q = (1, 0, 1/2) ≡ (0, 1, 1/2). It has 89% of its kinetic energy on O. O moves furthest. So the crystal would distort at 0 K, unless zero-point motion prevents it. Heat can make such a structure stable, which harmonic phonons can't show."]}, "run_times": {"this_property": ["Our DFT code, r²SCAN single point, 23 runs (11 atoms, 128 k-points): 10 to 21 s each on 4 vCPUs (AMD EPYC), summing to 6.8 min.", "Our DFT code, r²SCAN single point, 104 runs: from 6 s (22 atoms, 64 k-points) to 26 s (44 atoms, 32 k-points) on 16 vCPUs (AMD EPYC), summing to 21 min.", "Our DFT code, r²SCAN DFPT permittivity and Born charges with their ground state (11 atoms, 80 k-points, further k-points of its own for the field's response): 8 s on 16 vCPUs (AMD EPYC).", "phonopy, phonon spectrum and thermal properties from given force constants (11 atoms): 4 s on 4 vCPUs (AMD EPYC).", "phonopy, phonon density of states from given force constants (11 atoms): 3 s on 4 vCPUs (AMD EPYC).", "Together these used 6.2 vCPU-hours."]}}